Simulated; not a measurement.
{"formula": "Mn2ZnAs2", "space_group": "C2", "property": "relaxed structure and ground state", "method": {"name": "PBE0", "program": "dft", "in_general": "The crystal is relaxed with density functional theory in a plane-wave PAW code, using PBE0, a hybrid functional with a quarter of exact exchange, with spin. DFT starts from a learned potential's guess (PET-MAD or PET-OMat) where that lies near the starting structure, and from the starting structure too where the guess goes far. A few collinear magnetic orders are tried wherever a moment survives, and the relaxation keeps the starting symmetry unless such an order lowers it. All this is at 0 K, for perfectly ordered crystals, without zero-point energy, spin–orbit coupling, a Hubbard U or long-range dispersion forces. Here r²SCAN relaxes each crystal first and searches its magnetic orders. PBE0 then relaxes it again on a coarser k-mesh, and its energy is corrected to the usual mesh by the change that r²SCAN shows between the two. In HSE06, where we tested it, that leaves an error of about 2 meV per atom in an insulator, and up to 20 in a metal. Where both functionals give a crystal no moments and a gap of over 0.15 eV, and r²SCAN shows that the coarser mesh displaces its structure, that is corrected in the same way.", "caveats": ["This follows a structure of 1991, with all the Zn in octahedra. The real crystal may have Zn and Mn mixed."]}, "values": {"volume_Å3_per_atom": 20.36, "density_g_per_cm3": 5.3, "formation_energy_eV_per_atom": -0.37, "band_gap_eV": 1.8, "least_direct_gap_eV": 1.99, "magnetic_order": "antiferromagnetic", "net_spin_moment_μB_per_formula_unit": 0.0, "largest_atomic_spin_moment_μB": 4.25}, "structure": {"cell": {"a": 6.712, "b": 4.577, "c": 6.709, "beta": 98.99}, "sites": [["Mn", "4c", 0.1721, 0, 0.367], ["Zn", "2a", 0, 0.278, 0], ["As", "4c", 0.2147, 0.0151, 0.7625]], "relaxed_in": "PBE0", "starting_structure": "a calculated one from the Materials Project", "before_relaxation": {"space_group": "P-3m1", "cell": {"a": 3.958, "c": 6.418}, "sites": [["Mn", "2d", "1/3", "2/3", 0.3775], ["Zn", "1a", 0, 0, 0], ["As", "2d", "1/3", "2/3", 0.7563]]}}, "notes_on_the_results": {"notes": ["Relaxed Mn₂ZnAs₂: space group C2, 5 atoms in the primitive cell, 20.36 Å³ per atom, 5.30 g/cm³", "The crystal began in space group P-3m1 with 5 atoms in the primitive cell, and lost some of that symmetry.", "Neighbours: Mn has 4 As at 2.54 to 2.66 Å, 1 Zn at 2.85 Å and 3 Mn (2 at 2.99 and 1 at 3.13 Å) [MnAs₄ tetrahedron, angles 101 to 123°]. Zn has 4 As (2 at 2.54 and 2 at 2.60 Å) and 2 Mn at 2.85 Å [ZnAs₄ tetrahedron, angles 98 to 129°]. As has 2 Zn at 2.54 and 2.60 Å and 4 Mn at 2.54 to 2.66 Å.", "Formation energy: −0.370 eV per atom, from antiferromagnetic δ-Mn (space group Im-3m, not its usual form), hcp Zn (space group P6_3/mmc) and grey As (space group R-3m).", "Magnetism: antiferromagnetic, with no net moment. Spins are opposed in all of the Mn–Mn pairs at 2.99 Å and in none at 3.13 Å. The moments within atomic spheres, whose radii are about 0.4 of each atom's shortest bond and so grow with it, are Mn ±4.25 μB. r²SCAN searched the magnetic orders from 19 collinear starts, and its best with opposed spins was then relaxed in PBE0, as were parallel spins. In PBE0 it lies 266 meV per Mn below them, give or take 50 on these k-meshes. So that difference isn't given as the energy between orders. In r²SCAN itself, the best order with opposed spins lies 350 meV per Mn below parallel spins. The parallel state has little or no gap there.", "r²SCAN had relaxed the crystal to 19.50 Å³ per atom.", "Band gap (PBE0): 1.80 eV, indirect. The least direct gap is 1.99 eV. That is in the zone of the magnetic cell, which is twice as large as the crystal's primitive cell and folds its bands. On this structure r²SCAN's gap is 0.69 eV, and its least direct gap is 0.82 eV."]}, "run_times": {"this_calculation": ["The learned potential PET-OMat, first guess at the structure, which DFT may not use (5 atoms): 8 s on 4 vCPUs (AMD EPYC).", "r²SCAN single point, 12 runs (spin-polarised): from 11 s (5 atoms, 144 k-points) to 28 s (5 atoms, 384 k-points, light settings) on 4 vCPUs, summing to 3.4 min.", "r²SCAN single point, 25 runs (spin-polarised): from 9 s (10 atoms, 288 k-points, light settings) to 66 s (20 atoms, 256 k-points) on 16 vCPUs, summing to 8.7 min.", "r²SCAN relaxation, 13 runs (spin-polarised): from 4 s (5 atoms, 450 k-points, 2 steps) to 83 s (20 atoms, 105 k-points, 7 steps) on 16 vCPUs, summing to 5.9 min.", "PBE0 single point, 2 runs (10 atoms, spin-polarised): 15 s (36 k-points) and 50 s (32 k-points) on 16 vCPUs (AMD EPYC).", "PBE0 single point, 3 runs (spin-polarised): from 4.8 min (10 atoms, 32 k-points) to 18 min (20 atoms, 16 k-points) on 16 vCPUs (Intel Xeon), summing to 33 min.", "PBE0 relaxation (10 atoms, 32 k-points, spin-polarised, 6 steps): 2.0 min on 16 vCPUs (Intel Xeon).", "PBE0 relaxation (20 atoms, 16 k-points, spin-polarised, 7 steps): 38 min on 16 vCPUs (AMD EPYC).", "r²SCAN single point with band energies, 3 runs (10 atoms, 225 k-points, spin-polarised): from 11 s (bands at 32 k-points) to 20 s (bands at 165 k-points) on 16 vCPUs (AMD EPYC), summing to 45 s.", "PBE0 single point with band energies (10 atoms, 36 k-points, bands at 6 k-points, spin-polarised): 89 s on 16 vCPUs (AMD EPYC).", "Together these used 25 vCPU-hours."]}}